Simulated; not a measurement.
{"series": "Core levels after adsorption of the compounds SiX4 on hydroxylated monoclinic HfO₂(-111), with 2.3 terminal OH and 2.3 bridging OH per nm²", "what_changes": "the ligands", "about": "These values are gathered from the members' own records, and the series may have further members that aren't given here. A pair of members is compared in the methods that have both. The methods disagree on it if two put it in opposite orders, each by more than any stated margin, and it's otherwise too close to tell if one is within that margin. Signs are counted likewise. A percentage is null where the mean size is within the margin. Agreement between methods doesn't show that they're right.", "quantities": [{"quantity": "Si 2p3/2 binding energy from the clean face's vacuum level, in eV", "methods_and_checks": ["Plane-wave PAW DFT in VASP 6.6.1, as the difference of total energies with and without a core hole, corrected on a surface for the hole's periodic images. Each functional takes the same structure, which r²SCAN+rVV10 in our DFT code relaxed, mostly from a learned potential's proposal. Each element's binding energies are tied to one measured line, so the functionals' agreement on their size shows little, and it's their changes between members that test them. The runs have a frozen core, and on our test molecules r²SCAN's 2p shifts of Al, Si, P and S were on average 6 to 7% larger than all-electron PySCF's, by up to 0.6 eV, and some metals' were off by as large a share or more. A small shift whose initial- and final-state parts nearly cancel can be off by a larger one. A member with unlike atoms of an element gives the sort that its note names. Unless the quantity names an element, that atom can be of another element from one member to the next, as the one that binds comes first. Outside metals each face has its own zero, its vacuum level, so a change of binding energy between faces includes that of their potentials, and spectra wouldn't show it as it stands. Members can differ in their site and coverage, and their own records have the known errors."], "members": [{"member": "SiH4", "note": "2p3/2 of Si in SiH4, bonded to 4 H, and to O of the surface; its sort is unchecked against measurements", "r²SCAN": 105.97, "HSE06": 106.06, "PBEsol": 105.87}, {"member": "SiF4", "note": "2p3/2 of Si in SiF4, bonded to 4 F, and to 2 O of the surface; its sort is unchecked against measurements", "r²SCAN": 108.45, "HSE06": 108.5, "PBEsol": 108.12}, {"member": "SiCl4", "note": "2p3/2 of Si in SiCl4, bonded to 4 Cl, and to O of the surface; its own record has a doubt; its sort is unchecked against measurements", "r²SCAN": 108.86, "HSE06": 108.98, "PBEsol": 108.58}, {"member": "SiBr4", "note": "2p3/2 of Si in SiBr4, bonded to 4 Br, and to 2 O of the surface; its own record has a doubt; its sort is unchecked against measurements", "r²SCAN": 107.83, "HSE06": 108.0, "PBEsol": 107.61}, {"member": "SiI4", "note": "2p3/2 of Si in SiI4, bonded to 4 I, and to O of the surface; its sort is unchecked against measurements", "r²SCAN": 107.66, "HSE06": 107.83, "PBEsol": 107.52}, {"member": "Si(OEt)4", "note": "2p3/2 of Si in Si(OEt)4, bonded to 4 O, and to 2 O of the surface; its sort is unchecked against measurements", "r²SCAN": 107.44, "HSE06": 107.48, "PBEsol": 107.19}], "agreement": {"margin": 0.1, "all methods": {"on_each_member's_sign": {"agree": 6, "disagree": 0}, "on_each_pair's_order": {"agree": 14, "disagree": 0, "too_close_to_tell": 1}}, "HSE06 against r²SCAN": {"on_each_member's_sign": {"agree": 6, "disagree": 0}, "on_each_pair's_order": {"agree": 15, "disagree": 0}, "mean_difference": 0.107, "mean_absolute_difference_as_percent_of_the_mean_size": 0.1, "mean_absolute_difference_in_changes_between_members_as_percent_of_their_mean_size": 5.9}, "PBEsol against r²SCAN": {"on_each_member's_sign": {"agree": 6, "disagree": 0}, "on_each_pair's_order": {"agree": 14, "disagree": 0, "too_close_to_tell": 1}, "mean_difference": -0.22, "mean_absolute_difference_as_percent_of_the_mean_size": 0.2, "mean_absolute_difference_in_changes_between_members_as_percent_of_their_mean_size": 9.1}}}, {"quantity": "shift of the named atom's line from the free molecule's, in eV", "methods_and_checks": ["Plane-wave PAW DFT in VASP 6.6.1, as the difference of total energies with and without a core hole, corrected on a surface for the hole's periodic images. Each functional takes the same structure, which r²SCAN+rVV10 in our DFT code relaxed, mostly from a learned potential's proposal. Each element's binding energies are tied to one measured line, so the functionals' agreement on their size shows little, and it's their changes between members that test them. The runs have a frozen core, and on our test molecules r²SCAN's 2p shifts of Al, Si, P and S were on average 6 to 7% larger than all-electron PySCF's, by up to 0.6 eV, and some metals' were off by as large a share or more. A small shift whose initial- and final-state parts nearly cancel can be off by a larger one. A member with unlike atoms of an element gives the sort that its note names. Unless the quantity names an element, that atom can be of another element from one member to the next, as the one that binds comes first. Outside metals each face has its own zero, its vacuum level, so a change of binding energy between faces includes that of their potentials, and spectra wouldn't show it as it stands. Members can differ in their site and coverage, and their own records have the known errors."], "members": [{"member": "SiH4", "note": "2p3/2 of Si in SiH4, bonded to 4 H, and to O of the surface; counted from free SiH4's Si bonded to 4 H; its sort is unchecked against measurements", "r²SCAN": -1.13, "HSE06": -1.04, "PBEsol": -1.23}, {"member": "SiF4", "note": "2p3/2 of Si in SiF4, bonded to 4 F, and to 2 O of the surface; counted from free SiF4's Si bonded to 4 F; its sort is unchecked against measurements", "r²SCAN": -3.43, "HSE06": -3.47, "PBEsol": -3.48}, {"member": "SiCl4", "note": "2p3/2 of Si in SiCl4, bonded to 4 Cl, and to O of the surface; counted from free SiCl4's Si bonded to 4 Cl; its own record has a doubt; its sort is unchecked against measurements", "r²SCAN": -1.34, "HSE06": -1.3, "PBEsol": -1.4}, {"member": "SiBr4", "note": "2p3/2 of Si in SiBr4, bonded to 4 Br, and to 2 O of the surface; counted from free SiBr4's Si bonded to 4 Br; its own record has a doubt; its sort is unchecked against measurements", "r²SCAN": -1.82, "HSE06": -1.74, "PBEsol": -1.86}, {"member": "SiI4", "note": "2p3/2 of Si in SiI4, bonded to 4 I, and to O of the surface; counted from free SiI4's Si bonded to 4 I; its sort is unchecked against measurements", "r²SCAN": -1.13, "HSE06": -1.07, "PBEsol": -1.19}, {"member": "Si(OEt)4", "note": "2p3/2 of Si in Si(OEt)4, bonded to 4 O, and to 2 O of the surface; counted from free Si(OEt)4's Si bonded to 4 O; its sort is unchecked against measurements", "r²SCAN": -0.06, "HSE06": -0.07, "PBEsol": -0.17}], "agreement": {"margin": 0.1, "all methods": {"on_each_member's_sign": {"agree": 5, "disagree": 0, "too_close_to_tell": 1}, "on_each_pair's_order": {"agree": 14, "disagree": 0, "too_close_to_tell": 1}}, "HSE06 against r²SCAN": {"on_each_member's_sign": {"agree": 5, "disagree": 0, "too_close_to_tell": 1}, "on_each_pair's_order": {"agree": 14, "disagree": 0, "too_close_to_tell": 1}, "mean_difference": 0.0367, "mean_absolute_difference_as_percent_of_the_mean_size": 3.6, "mean_absolute_difference_in_changes_between_members_as_percent_of_their_mean_size": 4.9}, "PBEsol against r²SCAN": {"on_each_member's_sign": {"agree": 5, "disagree": 0, "too_close_to_tell": 1}, "on_each_pair's_order": {"agree": 14, "disagree": 0, "too_close_to_tell": 1}, "mean_difference": -0.07, "mean_absolute_difference_as_percent_of_the_mean_size": 4.7, "mean_absolute_difference_in_changes_between_members_as_percent_of_their_mean_size": 2.6}}}, {"quantity": "shift from the substrate's own line, of a surface atom that the species has changed, in eV", "methods_and_checks": ["Plane-wave PAW DFT in VASP 6.6.1, as the difference of total energies with and without a core hole, corrected on a surface for the hole's periodic images. Each functional takes the same structure, which r²SCAN+rVV10 in our DFT code relaxed, mostly from a learned potential's proposal. Each element's binding energies are tied to one measured line, so the functionals' agreement on their size shows little, and it's their changes between members that test them. The runs have a frozen core, and on our test molecules r²SCAN's 2p shifts of Al, Si, P and S were on average 6 to 7% larger than all-electron PySCF's, by up to 0.6 eV, and some metals' were off by as large a share or more. A small shift whose initial- and final-state parts nearly cancel can be off by a larger one. A member with unlike atoms of an element gives the sort that its note names. Unless the quantity names an element, that atom can be of another element from one member to the next, as the one that binds comes first. Outside metals each face has its own zero, its vacuum level, so a change of binding energy between faces includes that of their potentials, and spectra wouldn't show it as it stands. Members can differ in their site and coverage, and their own records have the known errors."], "members": [{"member": "SiH4", "note": "1s of surface O bonded to 3 Hf, and to Si of the species; its sort is unchecked against measurements", "r²SCAN": 0.94, "HSE06": 0.94, "PBEsol": 0.86}, {"member": "SiF4", "note": "4f7/2 of surface Hf bonded to 6 O, and to F of the species; its sort is unchecked against measurements", "r²SCAN": 0.32, "HSE06": 0.35, "PBEsol": 0.31}, {"member": "SiCl4", "note": "4f7/2 of surface Hf bonded to 6 O, and to Cl of the species; its own record has a doubt; its sort is unchecked against measurements", "r²SCAN": 0.06, "HSE06": 0.07, "PBEsol": 0.05}, {"member": "SiBr4", "note": "4f7/2 of surface Hf bonded to 7 O, and to Br of the species; its own record has a doubt; its sort is unchecked against measurements", "r²SCAN": 0.15, "HSE06": 0.16, "PBEsol": 0.12}, {"member": "SiI4", "note": "4f7/2 of surface Hf bonded to 6 O, and to I of the species; its sort is unchecked against measurements", "r²SCAN": 0.01, "HSE06": 0.03, "PBEsol": 0.0}, {"member": "Si(OEt)4", "note": "4f7/2 of surface Hf bonded to 6 O, and to O of the species; its sort is unchecked against measurements", "r²SCAN": -0.01, "HSE06": 0.01, "PBEsol": -0.02}], "agreement": {"margin": 0.1, "all methods": {"on_each_member's_sign": {"agree": 3, "disagree": 0, "too_close_to_tell": 3}, "on_each_pair's_order": {"agree": 11, "disagree": 0, "too_close_to_tell": 4}}, "HSE06 against r²SCAN": {"on_each_member's_sign": {"agree": 3, "disagree": 0, "too_close_to_tell": 3}, "on_each_pair's_order": {"agree": 11, "disagree": 0, "too_close_to_tell": 4}, "mean_difference": 0.015, "mean_absolute_difference_as_percent_of_the_mean_size": 6.0, "mean_absolute_difference_in_changes_between_members_as_percent_of_their_mean_size": 3.3}, "PBEsol against r²SCAN": {"on_each_member's_sign": {"agree": 3, "disagree": 0, "too_close_to_tell": 3}, "on_each_pair's_order": {"agree": 11, "disagree": 0, "too_close_to_tell": 4}, "mean_difference": -0.025, "mean_absolute_difference_as_percent_of_the_mean_size": 10.1, "mean_absolute_difference_in_changes_between_members_as_percent_of_their_mean_size": 7.1}}}]}